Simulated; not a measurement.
{"formula": "Ca5AuIn4", "space_group": "P4/mmm", "property": "Bader charges", "method": {"name": "r²SCAN, with Bader's analysis of the density", "program": "our DFT code", "known_error": "In our tests on over 100 crystals, our DFT code's and VASP's mean charges of an element differed by 0.01 e in the median, and by about 0.3 e at most, in perchlorates, where our DFT code's match a calculation with all the electrons."}, "notes": ["Sites are numbered by element in the order of the structure's list, and are given only where an element's atoms differ by 0.05 e or more.", "A Bader charge is not an oxidation state: in a salt it's usually smaller, and in an alloy it also counts how the atoms share the space.", "Our own script averages the atoms' charges, and gives any maximum of the density on a bond between two like atoms of a non-metal or metalloid to those atoms.", "Electrons between the atoms, as in an electride, count as an atom's unless the density has a maximum there.", "The values leave out spin–orbit coupling."], "values": {"mean_charges_e": {"Ca": 1.32, "Au": -1.57, "In": -1.26}, "charges_of_unlike_sites_e": {"Ca1": 1.3, "Ca2": 1.3, "Ca3": 1.36, "In1": -1.3, "In2": -1.22}, "mean_basin_volumes_Å3": {"Ca": 15.2, "Au": 36.5, "In": 40.0}}, "structure": {"cell": {"a": 3.771, "c": 19.156}, "sites": [["Ca", "1a", 0, 0, 0], ["Ca", "2g", 0, 0, 0.2049], ["Ca", "2g", 0, 0, 0.4107], ["Au", "1d", 0.5, 0.5, 0.5], ["In", "2h", 0.5, 0.5, 0.1032], ["In", "2h", 0.5, 0.5, 0.306]], "relaxed_in": "r²SCAN", "starting_structure": "a calculated one from the Alexandria database"}, "ground_state": {"method": "r²SCAN", "program": "our DFT code", "energy_above_hull_meV_per_atom": 23, "magnetic_order": "none"}, "run_times": {"this_property": ["Our DFT code, r²SCAN single point with Bader charges (10 atoms, 507 k-points): 24 s on 4 vCPUs (AMD EPYC)."]}}